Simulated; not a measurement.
{"formula": "MnCuP", "space_group": "Pnma", "property": "orbital make-up of the electronic states", "method": {"name": "r²SCAN, with Löwdin's projections of the states", "program": "our DFT code", "known_error": "In our tests on 61 crystals, our DFT code and VASP agreed within 0.05 eV on a centre and 1 point on a share nine times in ten, but another choice of orbitals often changes a share by 10 to 60% of itself, and typically moves a centre by 0.1 eV, or by 0.3 for an early metal's d and 0.7 for a metal's p."}, "notes": ["Our DFT code projects the states on free atoms' orbitals, made orthogonal by Löwdin's method, and our own script averages over energy, so counts and shares are approximate.", "A shell's centre is the mean energy of the middle 80% of its filled states, over all its element's atoms, and its marks are the means around their 10% and 90% points. Its count includes its share of the bonds, so a formally empty shell has one too.", "Energies are from the Fermi level, and states are counted down to −12 eV, or −17 for P 3p. A shell may have gaps between its marks, so its centre is a mean and needn't be a level. Weight in a distant band can pull a mark far out, and the centre too.", "Densities of states are of both spins, and are converged to about 5%, except beside narrow peaks and in dips. Those at the Fermi level are averaged over about 0.1 eV, so beside a steep edge they take in its tail.", "The rest of the states lies in shells that aren't named, such as most elements' outer s, or in no orbital, as between the atoms. Most metals' empty p shells aren't projected on, so their neighbours' counts and shares take in part of that weight.", "The remaining notes are on the crystal's structure and ground state.", "r²SCAN can give a metal moments that are too large, or that the real one lacks, and can choose the wrong order.", "r²SCAN's large moments on Mn made several metals' volumes over 5% too large in our tests."], "caution": "The crystal's structure or ground state is in some doubt; see the notes after the results.", "values": {"filled_shells": {"Mn 3d": {"electrons_per_atom": 5.6, "centre_eV": -3.54, "lower_mark_eV": -5.5, "upper_mark_eV": -1.5}, "Cu 3d": {"electrons_per_atom": 9.7, "centre_eV": -4.1, "lower_mark_eV": -5.7, "upper_mark_eV": -2.6}, "P 3p": {"electrons_per_atom": 4.4, "centre_eV": -4.86, "lower_mark_eV": -7.5, "upper_mark_eV": -1.3}}, "states_at_the_fermi_level_per_eV_per_atom": 0.018, "mean_states_per_eV_per_atom_in_ranges_from_the_fermi_level": {"−1.5 to 0 eV": 0.33, "−0.3 to 0 eV": 0.05, "0 to 0.3 eV": 0.045, "0 to 1.5 eV": 0.52}, "shares_at_the_fermi_level_percent": {"Mn 3d": 47, "P 3p": 23, "Cu 3d": 10, "the rest": 20}, "states_at_the_fermi_level_per_eV_per_atom_of_its_element": {"Mn 3d": 0.025, "Cu 3d": 0.005, "P 3p": 0.013}}, "structure": {"cell": {"a": 6.244, "b": 3.691, "c": 7.007}, "sites": [["Mn", "4c", 0.0376, 0.25, 0.1705], ["Cu", "4c", 0.1268, 0.25, 0.5608], ["P", "4c", 0.246, 0.25, 0.8754]], "relaxed_in": "r²SCAN", "starting_structure": "a calculated one from the Materials Project"}, "ground_state": {"method": "r²SCAN", "program": "our DFT code", "energy_above_hull_meV_per_atom": 7, "magnetic_order": "antiferromagnetic"}, "notes_on_the_results": {"notes": ["Within 1.5 eV of the Fermi level the density of states, per eV and atom and averaged over about 0.1 eV, is highest (0.94) at +1.45 eV. Within 1.5 eV of the Fermi level it is lowest (0.015) at +0.05 eV.", "The remaining notes are on the crystal's structure and ground state.", "The ground state's bands, in r²SCAN, touch or overlap only slightly, and that functional can close a real gap."]}, "run_times": {"this_property": ["Our DFT code, r²SCAN single point with density of states (12 atoms, 300 k-points, 1,980-point k-mesh for the density of states, spin-polarised): 1.9 min on 16 vCPUs (AMD EPYC)."]}}